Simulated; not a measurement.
{"defect": "a dangling bond on Si, backed by two N and one O", "passivant": "H", "place": "1.9 Å into the amorphous Si₄O₅N₂ from interface 1, Si(001) under Si₄O₅N₂", "stack": "Si₄O₅N₂ on Si(001)", "series": ["one dangling bond's passivants (at H150, a dangling bond on Si, backed by two N and one O) in a stack of Si₄O₅N₂ on Si(001), by the passivant", "H on the dangling bonds in a stack of Si₄O₅N₂ on Si(001)"], "model": "The clean cell has 236 atoms and is 11.5 × 11.5 Å in the plane. It repeats 18 Å of Si and 11 Å of amorphous Si₄O₅N₂, with no vacuum. In the plane the Si has r²SCAN's lattice constant (a = 5.444 Å). The film is one small, fully bonded network of about 2.4 g/cm³, which stands in for the glass. The channel's atoms with one, two and three bonds to O or N number 4, 4 and 1 at interface 1, and 4, 5 and 3 at interface 2. The cell is one of 48 networks that were annealed by switching bonds under a model of springs, with six H atoms on chosen sorts of site. The learned potential PET-MAD relaxed the lowest, and r²SCAN chose among eight for a low energy, a clean gap, a small field in the channel and a usual density. The cell was aged until 47 anneals and pushes with PET-MAD proposed nothing that r²SCAN put 0.01 eV lower. r²SCAN then relaxed its atoms and its period. A real interface has many local structures, and this is only one.", "method": "Plane-wave PAW DFT in our DFT code, with waves that fade out about a cutoff of 510 eV and end at 561, the one k-point (¼, ¼, ¼) and 0.01 eV of Gaussian smearing. The meta-GGA r²SCAN and the screened hybrid HSE06 each relaxed all the atoms, at a fixed lattice. The learned potential PET-MAD, which knows no charge, relaxed 12 starts of the bare defect and 13 with the passivant, and proposed their forms. Rough neutral single points, and then the relaxed states' orbitals, suggested which charges could be stable with the Fermi level between about -1.6 and 2.7 eV on HSE06's scale below. No charge past ±4 was tried, nor past ±2 in a cell that differs from the clean one only by an O atom or an added H. r²SCAN relaxed the likeliest forms, and any that were built by rule, with the charge +1, 0 or −1 when bare and 0 with the passivant. In each charge that the passivated one held, it also relaxed any new form among the lowest two that another learned potential found from those forms and 32 or more distortions. HSE06 relaxed the lowest of them, and further starts. Each charge's lowest state was then solved again with a free spin and a search for lower electronic states. A charge counts only if it stays at the defect, and its periodic images are removed by this study's own solution of Komsa and Pasquarello's model for layered dielectrics. The single points are only of the charges that HSE06 holds. So small a cell can't show a shallow level. A layer's band edges are calculated apart, in the same functional on a k-mesh, and lined up by the potential at its inner atoms. They are the bulk material's, and lack a thin layer's confinement, though a monolayer's are those of the lone sheet. A crystal's have r²SCAN's shift from spin–orbit coupling, which nothing else has, and a glass's lie in the tails of its bands. No energy has vibrations or temperature.", "known_errors": "Against 10 measured activation energies of H₂'s reaction with dangling bonds and of the H's loss, with zero-point terms, HSE06 was 0.35 eV off on average (16% of their size). That missed our marks, but beat predicting no change between like cases. The others' mean misses were: HISS 0.36 eV (17%), r²SCAN 0.39 eV (18%). At the Si and Ge of a channel, its barriers counted from H₂ in the gas were on average 0.33 eV too low (21%), and its energies to free an H atom 0.48 eV too high (18%). Some of the measured barriers count from H₂ dissolved in the oxide, which could move that first error by 0.1 eV (6%) either way. Those are all in Si, SiGe, SiC or SiO₂, and no other material's, passivant's or step's energy was checked. r²SCAN's anharmonic X–H stretches were on average 2.6% from 12 measured ones, some of them on free surfaces. That failed our check, as it did no better between like cases than predicting no change. Against 10 measured levels of dangling bonds at Si and SiC under SiO₂, HSE06 was 0.58 eV off on average (28% of the gap). That failed our check, as it did no better between like cases than predicting no change. On Si its +1/0 levels were on average 0.31 eV too low (28%), and its 0/−1 levels 0.13 eV too high (12%). On SiC those of a C adatom over a second-layer C, which may not be the measured centre, were 2.01 eV too high (62%). Against 46 measured levels of main-group defects in bulk crystals, placed in the middle of such stacks' channels, HSE06 gave a value for 43, and was 0.13 eV off on average (7% of the gap). That missed our marks, but beat predicting no change between like cases. Against 24 measured levels of transition metals placed likewise, HSE06 was 0.18 eV off on average (13% of the gap). That passed our check. Against 9 measured levels in insulators, which are less surely assigned, HSE06 gave a value for 7, and was 0.54 eV off on average (8% of the insulator's calculated gap), mostly too low. That missed our marks, but beat predicting no change between like cases. Against 36 measured valence offsets at insulators, HSE06 was 0.73 eV off on average (36% of their size), mostly too low. That missed our marks, but beat predicting no change between like cases. HSE06's isotropic hyperfine couplings were a median of 22% from 9 measured ones. That missed our marks, but beat predicting no change between like cases. A 4×4 k-mesh moved r²SCAN's formation energies of seven defects by up to 0.03 eV (about 1%) in a stack on Si that is 12 Å wide, and a Si vacancy's by 0.18 eV (about 5%) in one of 11 Å. The search for forms had one round unless the method says two, and it can miss a lower one, above all in a glass. After one round, a harder search put some charge over 0.1 eV lower in r²SCAN in 18 of 70 random defects, by 0.55 eV on average (19% of those formation energies) and up to 1.3. After two, a third round did so in 8 of 50 others, by 0.47 eV on average (23% of those formation energies) and up to 1.0. A state with fewer than two unpaired electrons had our DFT code's light search for lower electronic states, and its standard one lowered none of 180 such states. In 139 defects, VASP's r²SCAN levels on the same structures differed by 0.02 eV on average (0.8% of the first layer's HSE06 gap). In 73 cases drawn at random, a wider search from another seed found a passivated form over 0.1 eV lower in r²SCAN for 21, by up to 3.44 eV (74% of its binding energy). In 69 cases, VASP's r²SCAN binding energy on the same structures differed by 0.03 eV on average (0.5%).", "notes": ["The passivated site is the clean stack's own, which was built round this H.", "In each charge the search preferred forms in which the passivant stays as a cap on that atom. One with other bonds can be lower.", "The lone interstitial: In HSE06's charge +1 it brings the new bond N138–H237. In HSE06's charge −1 it brings the new bond Si176–H237.", "Bare: The defect may have further levels in its own layer's wider gap, since a charge whose orbital lies in the bands of Si can't be kept on it here.", "Bare: At a level outside the gap of Si, one of the two charges would in time give its carrier to those bands. It stays at the defect here, since this thin cell's gap is wider or its own atoms hold it.", "With the passivant: No other charge was run, as no form had an orbital at the defect that could take one in that range. This cell can't show a shallow level.", "With the passivant: The defect may have further levels in its own layer's wider gap, since a charge whose orbital lies in the bands of Si can't be kept on it here."], "conventions": "Edges, levels and orbitals count from each functional's own valence edge of Si, where that layer comes nearest to the bare defect, though a lone interstitial inside that layer counts from the edge at its own place. A built-in field makes that edge vary with depth, which moves any energy that changes the charge. A binding energy is what it takes to remove the passivant, and a reaction energy is negative where passivation gives energy off. An energy at an edge or at mid-gap has the Fermi level there in Si, and each defect in its lowest held charge. Atoms keep their numbers in the clean stack, added ones follow those, and z runs across the layers. Each near atom is at its periodic image nearest the defect, so a bond may cross the cell's edge. An IAO charge is an atom's charge in our DFT code's intrinsic atomic orbitals.", "band_edges_eV": {"HSE06": {"Si": {"valence": 0.0, "conduction": 1.13}, "amorphous Si₄O₅N₂": {"valence": -2.43, "conduction": 3.57}}, "HISS": {"Si": {"valence": 0.0, "conduction": 1.41}, "amorphous Si₄O₅N₂": {"valence": -2.76, "conduction": 4.1}}, "TASK": {"Si": {"valence": 0.0, "conduction": 1.0}, "amorphous Si₄O₅N₂": {"valence": -2.32, "conduction": 4.3}}, "r²SCAN": {"Si": {"valence": 0.0, "conduction": 0.76}, "amorphous Si₄O₅N₂": {"valence": -2.04, "conduction": 3.0}}, "G₀W₀ from HSE06, in the bulk crystal, on HSE06's scale, with no like correction to the defect's levels": {"known_error": "G₀W₀'s edges aren't shown to be better than the hybrids'. It has no vertex terms or vibrations, its gap of Si is 1.41 eV, or 26% over the 1.12 measured at room temperature, and a start from r²SCAN made seven crystals' gaps 6 to 15% narrower.", "Si": {"valence": -0.55, "conduction": 0.86}}}, "binding_energy_eV": {"against a free H atom": {"with both in charge 0": {"HSE06": 4.09, "HISS": 4.17, "r²SCAN": 4.1}, "at the valence edge": {"HSE06": 2.96, "HISS": 2.88, "r²SCAN": 3.41}, "at mid-gap": {"HSE06": 3.52, "HISS": 3.59, "r²SCAN": 3.79}, "at the conduction edge": {"HSE06": 4.08, "HISS": 4.17, "r²SCAN": 4.1}}, "against interstitial H, as found at one place 4.3 Å into the amorphous Si₄O₅N₂": {"at the valence edge, where HSE06 gives that the charge +1": {"HSE06": 1.31, "r²SCAN": 2.05}, "at mid-gap, where HSE06 gives that the charge +1": {"HSE06": 2.44, "r²SCAN": 2.72}, "at the conduction edge, where HSE06 gives that the charge −1": {"HSE06": 2.62, "r²SCAN": 2.64}}}, "reaction_energy_at_mid-gap_eV": {"exchanging atoms with H₂ molecules": {"HSE06": -1.26, "HISS": -1.32, "r²SCAN": -1.46}}, "effect on the gap of Si": {"bare, it has the charge +1 across the gap, as a fixed charge or an ionised donor; with the passivant, it is neutral across the gap": ["HSE06"], "bare, it has a deep level in the gap; with the passivant, it is neutral across the gap": ["HISS", "r²SCAN"]}, "lowest_held_charges_as_the_Fermi_level_rises_through_that_gap": {"bare": {"HSE06": ["+1"], "HISS": ["+1", "0"], "TASK": ["+1", "0"], "r²SCAN": ["+1", "0"]}, "passivated": {"HSE06": ["0"], "HISS": ["0"], "r²SCAN": ["0"]}}, "charge_transition_levels_eV": {"bare": {"+1/0": {"HSE06": 1.13, "HISS": 1.29, "TASK": 0.68, "r²SCAN": 0.69}, "0/−1": {"HSE06": 1.59, "HISS": 1.98, "TASK": 1.59, "r²SCAN": 1.36}}, "passivated": "No deep level was found."}, "agreement_of_the_functionals": {"spread_of_the_binding_energy_at_mid-gap": "0.27 eV, or 8% of HSE06's binding energy", "all_give_the_reaction_with_the_elements_one_sign": true, "all_give_one_effect_on_the_gap": false}, "bare_at_mid-gap_in_HSE06": [{"charge": "+1", "net_spin_moment_mu_B": 0, "atoms": [{"atom": "Si149", "bonds_angstrom": {"O197": 1.597, "N126": 1.69, "N128": 1.751, "N131": 1.891}, "bond_angles_degrees": [86.8, 87.5, 114.0, 119.5, 120.1, 120.6], "iao_charge": 1.62, "iao_charge_in_the_clean_stack": 1.38}], "new_bonds_angstrom": {"N131–Si149": 1.89}, "largest_move_of_a_host_atom_angstrom": {"within 5 Å": 0.8, "beyond": 0.16}, "included_correction_for_periodic_images_eV": 0.1}], "passivated_in_HSE06": [{"charge": "0", "net_spin_moment_mu_B": 0, "atoms": [{"atom": "Si149", "bonds_angstrom": {"H150": 1.465, "O197": 1.624, "N126": 1.738, "N128": 1.777}, "bond_angles_degrees": [104.1, 107.0, 108.4, 108.6, 110.3, 118.4], "iao_charge": 1.38, "iao_charge_in_the_clean_stack": 1.38}, {"atom": "H150", "bonds_angstrom": {"Si149": 1.465}, "iao_charge": -0.14, "iao_charge_in_the_clean_stack": -0.14}], "distances_across_the_defect_angstrom": {"Si149–H150": 1.46}, "largest_move_of_a_host_atom_angstrom": {"within 5 Å": 0.0, "beyond": 0.01}, "included_correction_for_periodic_images_eV": 0.0, "near_atoms_angstrom": {"Si149": [0.5, 0.11, -0.52], "H150": [-0.5, -0.11, 0.52], "O197": [-0.34, 0.02, -1.91], "N126": [1.16, 1.72, -0.39], "N128": [1.84, -1.02, -0.28], "O196": [1.44, -0.27, 2.16], "Si175": [0.37, 2.79, 0.67], "Si179": [2.37, -1.3, 1.33], "O215": [-1.23, 2.76, 0.41], "Si161": [0.58, 0.85, 2.92], "O190": [-1.01, 0.47, 2.97], "O218": [0.67, 2.3, 2.2], "Si178": [3.06, -0.94, -1.46], "Si165": [2.74, 1.98, -0.99], "Si111": [-0.85, -0.16, -3.46], "O205": [-0.6, -3.01, -2.07], "O223": [-3.22, 1.72, -0.84], "N131": [3.12, 0.68, -2.0], "N136": [2.65, -1.53, -2.99]}}], "hydrogen's_vibrations_in_r²SCAN": {"charge": "0", "stretches_with_only_that_bond's_atoms_moving_per_cm": [{"bond": "Si149–H150", "length_angstrom": 1.463, "with_H": {"harmonic": 2329, "anharmonic_fundamental": 2266}, "with_D": {"harmonic": 1675, "anharmonic_fundamental": 1643}}], "harmonic_modes_of_its_H_with_all_other_atoms_held_per_cm": [810, 955, 2292], "their_zero_point_energy_eV": {"H": 0.252, "D": 0.178}}, "run_times": ["r²SCAN relaxation in our DFT code, 35 runs (235 to 237 atoms): 57 to 350 s each on 16 vCPUs (AMD EPYC, Intel Xeon).", "search of the defect's forms with the learned potential PET-MAD, 4 runs (235 to 237 atoms): 189 to 648 s each on 16 vCPUs (AMD EPYC, Intel Xeon).", "r²SCAN single point with a search for lower states in our DFT code, 8 runs (235 to 237 atoms): 83 to 219 s each on 16 vCPUs (AMD EPYC, Intel Xeon, Intel Xeon 6975P-C).", "r²SCAN rough single points on the proposed forms in our DFT code, 10 runs (235 to 237 atoms): 29 to 180 s each on 16 vCPUs (AMD EPYC, AMD EPYC 9755, Intel Xeon).", "HSE06 relaxation in our DFT code, 4 runs (235 to 236 atoms): 187 to 584 s each on 16 vCPUs (AMD EPYC, Intel Xeon).", "HSE06 single point with a search for lower states in our DFT code, 7 runs (235 to 237 atoms): 28 to 40 s each on one H200.", "HSE06 relaxation in our DFT code, 5 runs (235 to 237 atoms): 14 to 27 s each on one H200.", "HISS single point with a search for lower states in our DFT code, 4 runs (235 to 236 atoms): 48 to 57 s each on one H200.", "TASK single point with a search for lower states in our DFT code, 4 runs (235 to 236 atoms): 86 to 137 s each on 16 vCPUs (AMD EPYC).", "relaxations with a learned potential, and not DFT, 7 runs (236 to 237 atoms): 6 to 14 s each on one shared H100.", "HSE06 single point with a search for lower states in our DFT code (236 atoms): 1,304 s on 32 vCPUs (Intel Xeon).", "HISS single point with a search for lower states in our DFT code (236 atoms): 955 s on 32 vCPUs (Intel Xeon).", "r²SCAN displacements of hydrogen in our DFT code (236 atoms): 254 s on 16 vCPUs (AMD EPYC)."]}